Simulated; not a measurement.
{"formula": "CrAsTe", "space_group": "P2_13", "property": "infrared spectrum", "method": {"name": "r²SCAN, from the harmonic vibrations at Γ and the Born charges, with those charges from Berry phases, and with the electronic permittivity in PBEsol+U (U = 2.8 eV on Cr)", "program": "dft", "known_error": "In our tests of r²SCAN on 200 measured infrared and Raman lines of 41 crystals, half of the frequencies were within 1.6% and nine in ten within 7%, soft ones worst, but no intensity was compared with a measurement; none of those tests was on a magnet."}, "notes": ["By symmetry, the optical modes are 3A + 3E, seen in Raman spectra alone; and 8T, seen in both Raman and infrared spectra.", "Only a few kinds of bond are examined in naming a mode's motion, so it may also stretch others.", "The lines are at their harmonic, transverse frequencies. Stability away from Γ wasn't calculated. Intensities are areas, averaged over directions and for a mole of the formula as it's written. A relative one has the largest as 100, and is null where symmetry forbids the line. Only the main shares of the kinetic energy are given.", "The values leave out spin–orbit coupling.", "The remaining notes are on the crystal's structure and ground state.", "r²SCAN can choose the wrong magnetic order, or give one to a crystal that really has none."], "caution": "Some of these results are doubtful; see the notes after them.", "values": {"infrared_active_lines": 8, "strongest_line_cm-1": 220, "its_intensity_km_per_mol": 16.3, "total_intensity_km_per_mol": 59.5, "highest_polar_longitudinal_frequency_cm-1": 254, "lines": [{"frequency_cm-1": 90, "symmetry": "T", "relative_intensity": 76, "raman_active": true, "kinetic_energy": "Te 60%, As 26%"}, {"frequency_cm-1": 94, "symmetry": "A", "relative_intensity": null, "raman_active": true, "kinetic_energy": "Te 65%, As 28%"}, {"frequency_cm-1": 97, "symmetry": "E", "relative_intensity": null, "raman_active": true, "kinetic_energy": "Te 62%, As 21%, Cr 17%"}, {"frequency_cm-1": 124, "symmetry": "T", "relative_intensity": 29, "raman_active": true, "kinetic_energy": "Te 78%"}, {"frequency_cm-1": 145, "symmetry": "T", "relative_intensity": 0, "raman_active": true, "kinetic_energy": "As 56%, Te 40%"}, {"frequency_cm-1": 154, "symmetry": "E", "relative_intensity": null, "raman_active": true, "kinetic_energy": "As 59%, Te 34%"}, {"frequency_cm-1": 157, "symmetry": "T", "relative_intensity": 0, "raman_active": true, "kinetic_energy": "As 67%, Te 25%"}, {"frequency_cm-1": 204, "symmetry": "A", "relative_intensity": null, "raman_active": true, "kinetic_energy": "Cr 45%, Te 30%, As 25%", "motion": "stretches As–Te"}, {"frequency_cm-1": 217, "symmetry": "T", "relative_intensity": 1, "raman_active": true, "kinetic_energy": "As 37%, Cr 35%, Te 28%", "motion": "stretches As–Te"}, {"frequency_cm-1": 217, "symmetry": "A", "relative_intensity": null, "raman_active": true, "kinetic_energy": "Cr 48%, As 47%"}, {"frequency_cm-1": 220, "symmetry": "T", "relative_intensity": 100, "raman_active": true, "kinetic_energy": "Cr 64%, As 28%", "motion": "stretches Cr–As"}, {"frequency_cm-1": 238, "symmetry": "T", "relative_intensity": 68, "raman_active": true, "kinetic_energy": "Cr 75%, As 20%", "motion": "stretches Cr–As"}, {"frequency_cm-1": 244, "symmetry": "E", "relative_intensity": null, "raman_active": true, "kinetic_energy": "Cr 76%, As 20%", "motion": "stretches Cr–As"}, {"frequency_cm-1": 254, "symmetry": "T", "relative_intensity": 89, "raman_active": true, "kinetic_energy": "Cr 72%, As 23%", "motion": "stretches Cr–As"}]}, "structure": {"cell": {"a": 6.39}, "sites": [["Cr", "4a", 0.2655, 0.2655, 0.2655], ["As", "4a", 0.8689, 0.8689, 0.8689], ["Te", "4a", 0.6325, 0.6325, 0.6325]], "relaxed_in": "r²SCAN", "starting_structure": "a calculated one from the Alexandria database"}, "ground_state": {"method": "r²SCAN", "program": "dft", "energy_above_hull_meV_per_atom": 5, "magnetic_order": "ferromagnetic"}, "notes_on_the_results": {"notes": ["HSE06 gave no electronic permittivity. The response to a field didn't converge with the k-points of our usual mesh, and no finer one was run. So PBEsol stood in for HSE06, with a U of 2.8 eV on Cr. In our tests PBEsol+U's value was 8 to 34% above HSE06's in seven magnets, and 81% in one with a narrow gap, so it doesn't compare well with another crystal's in HSE06.", "The second strongest line, at 254 cm⁻¹, is 89% as strong as the strongest, so a small error could make them change places.", "The Born charges, as means over directions and each element's atoms, are 0.36 for Cr, −0.08 for As and −0.27 for Te. A line's dipole needn't follow from the mean Born charges, since their principal values run from −0.52 to 0.80 for Cr, from −0.55 to 0.85 for As and from −0.71 to 0.59 for Te. A flat surface's strongest phonon polariton, at which the permittivity is −1, lies at 221 cm⁻¹.", "The remaining notes are on the crystal's structure and ground state.", "Without a U, the gap in r²SCAN of a compound with moments on an open d shell can be several times too narrow."]}, "run_times": {"this_property": ["r²SCAN finite-difference Γ-point phonons with their ground state (12 atoms, 5×5×5 k-mesh, spin-polarised): 2.1 min on 16 vCPUs (AMD EPYC).", "r²SCAN single point with Berry-phase polarisation (12 atoms, 6×6×6 k-mesh, spin-polarised): 44 s on 4 vCPUs (AMD EPYC).", "r²SCAN single point with Berry-phase polarisation, 6 runs (12 atoms, 6×6×6 k-mesh, spin-polarised): 40 to 54 s each on 16 vCPUs (AMD EPYC), summing to 4.5 min.", "HSE06 single point (12 atoms, 32 k-points, spin-polarised): 45 s on 16 vCPUs (AMD EPYC).", "HSE06 DFPT permittivity and Born charges with their ground state (12 atoms, 32 k-points, spin-polarised): 17 min on 32 vCPUs (AMD EPYC).", "PBEsol+U single point, 13 runs (12 atoms, spin-polarised): from 8 s (32 k-points) to 21 s (128 k-points) on 4 vCPUs (AMD EPYC), summing to 3.3 min.", "PBEsol+U search for the lowest filling of the orbitals, 2 runs (12 atoms, 3×3×3 k-mesh, spin-polarised, light settings): 9 to 11 s each on 4 vCPUs (AMD EPYC).", "PBEsol+U single point with band energies, 5 runs (12 atoms, 128 k-points, spin-polarised): from 19 s (bands at 4 k-points) to 45 s (bands at 42 k-points) on 4 vCPUs (AMD EPYC), summing to 2.7 min.", "PBEsol+U DFPT permittivity and Born charges with their ground state (12 atoms, 128 k-points, 250-point k-mesh for the density and further k-points of its own for the field's response, spin-polarised): 1.9 min on 16 vCPUs (AMD EPYC).", "Together these used 12 vCPU-hours."]}}